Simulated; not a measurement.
{"formula": "RbAgCrO4", "space_group": "P31c", "property": "effective masses", "method": {"name": "r²SCAN without spin–orbit coupling or phonons, as the bare bands' conductivity masses, averaged over each edge's carriers at 300 K", "program": "The DFT code and BoltzTraP2 26.3.1"}, "notes": ["A carrier's mass is the harmonic mean over directions.", "The distance to the next band is the least at one k-point, among the states within 0.1 eV of the edge.", "Values are capped at 50 mₑ. A heavier mass is only rough, and the interpolation's noise can make it far too light.", "Coordinates of k are in the reciprocal axes of the conventional cell.", "The remaining notes are on the crystal's structure and ground state.", "The gap in r²SCAN is typically 20 to 30% too narrow, by our tests."], "caution": "Some of these results are doubtful; see the notes after them.", "structure": {"cell": {"a": 5.648, "c": 9.281}, "sites": [["Rb", "2a", 0, 0, 0], ["Ag", "2b", "1/3", "2/3", 0.2273], ["Cr", "2b", "1/3", "2/3", 0.7997], ["O", "2b", "1/3", "2/3", 0.9759], ["O", "6c", 0.0806, 0.3712, 0.7418]], "relaxed_in": "r²SCAN", "starting_structure": "a calculated one, made by putting other elements into a structure from the Materials Project or the Crystallography Open Database and relaxing it with the learned potential PET-OMat"}, "values": {"electron_mass_mₑ": 17, "electron_masses_by_direction_mₑ": {"in the ab plane": 13, "along c": 42}, "electron_density_of_states_mass_mₑ": 26, "effective_density_of_conduction_states_at_300_K_per_cm3": 3.3e+21, "conduction_bottom_at": "near k = (0.37, 0.25, 0.33)", "distance_to_the_next_conduction_band_eV": 0.0, "hole_mass_mₑ": 5.0, "hole_masses_by_direction_mₑ": {"in the ab plane": 3.3, "along c": "over 50"}, "hole_density_of_states_mass_mₑ": 23, "effective_density_of_valence_states_at_300_K_per_cm3": 2.7e+21, "valence_top_at": "near k = (0.54, −0.08, 0.49)", "distance_to_the_next_valence_band_eV": 0.0}, "ground_state": {"method": "r²SCAN", "program": "dft", "energy_above_hull_meV_per_atom": 24, "magnetic_order": "none"}, "notes_on_the_results": {"notes": ["The valence band comes within 0.02 eV of its top at a point near k = (0.37, 0.25, 0.33) too.", "Holes, whose edge lies at a point near k = (0.54, −0.08, 0.49): 3.33 mₑ in the ab plane and 250 along c, with a harmonic mean of 4.95. Their band comes within 0.02 eV of that edge at a point near k = (0.37, 0.25, 0.33), where the gap counts as direct. Their density-of-states mass, with all bands and valleys, is 22.7 mₑ. At the edge's own wavevector, the next band lies 0.01 eV lower. Among the states within 0.1 eV of the edge, that vertical distance falls to zero."], "on_the_method": {"known_error": "We have no test on bands as narrow as its electrons' and holes', whose masses depend strongly on the functional, and whose real carriers often hop as small polarons."}}, "run_times": {"this_property": ["r²SCAN single point with band energies, 2 runs (14 atoms, 48 k-points): 19 s (bands at 2 k-points) and 29 s (bands at 40 k-points) on 4 vCPUs (Intel Xeon).", "r²SCAN single point with band energies, 4 runs (14 atoms, 48 k-points): from 9 s (bands at 63 k-points) to 42 s (bands at 320 k-points) on 16 vCPUs, summing to 87 s.", "BoltzTraP2, band interpolation and Boltzmann transport (14 atoms, 8 bands, 247 irreducible k-points): 6 s on 4 vCPUs (AMD EPYC).", "Together these used 27 vCPU-minutes."]}}